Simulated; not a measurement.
{"formula": "CuCdAlTe3", "space_group": "Cm", "property": "surface energy and band edges", "of": {"face": "(0 1 0)", "termination": "CuCdAlTe3, with CuCdAlTe3 at 2.17 Å beneath it as cut"}, "method": {"name": "r²SCAN+rVV10 on a slab, with HSE06 for the band edges that are marked so", "program": "dft", "known_error": "In our tests on ten faces, ionisation energies were on average 0.4 eV off in HSE06 and 0.8 in r²SCAN, and up to 1.1 and 1.7 too low (MgO), and seven faces' affinities 0.3 and 0.4 eV off on average, and up to 0.9 and 1.2; the surface energy is untested."}, "notes": ["The cut breaks 2.5 Al–Te (2.69 Å), 2.5 Cd–Te (2.81 Å) and 2.5 Cu–Te (2.55 Å) bonds per nm², for the two new faces together.", "The slab is bare and stoichiometric. A learned potential (PET-OMat) chose its cut and starting positions, from which r²SCAN+rVV10 relaxed it, with its middle held. A reconstruction may have been missed.", "The values leave out spin–orbit coupling.", "The remaining notes are on the crystal's structure and ground state.", "r²SCAN+rVV10 puts Cu's and Ag's filled d levels too high, so such a compound's gap is typically 0.6 to 1.1 eV too narrow, and can close."], "values": {"surface_energy_J_per_m2": 0.44, "ionisation_energy_eV": 4.79, "electron_affinity_eV": 3.8, "ionisation_energy_hse06_eV": 5.18, "electron_affinity_hse06_eV": 3.67, "gap_at_face_eV": 0.99, "tensile_surface_stress_averaged_over_directions_N_per_m": 0.4, "outer_atoms_move_out_from_slab_middle_A": {"Cd": -0.56, "Te": {"least": 0.07, "greatest": 0.33}, "Al": -0.62, "Cu": -0.61}}, "structure": {"cell": {"a": 14.451, "b": 4.342, "c": 6.21, "beta": 115.33}, "sites": [["Cu", "2a", 0, 0, 0], ["Cd", "2a", 0.3326, 0, 0.3168], ["Al", "2a", 0.6598, 0, 0.6341], ["Te", "2a", 0.1513, 0, 0.8802], ["Te", "2a", 0.5046, 0, 0.2199], ["Te", "2a", 0.8347, 0, 0.606]], "relaxed_in": "r²SCAN+rVV10", "starting_structure": "a calculated one, made by putting other elements into a structure from the Materials Project or the Crystallography Open Database and relaxing it with the learned potential PET-OMat", "slab": {"atoms": 48, "thickness_A": 17.4, "surface_cell": {"a": 6.21, "b": 13.06, "gamma": 89.9}}}, "ground_state": {"method": "r²SCAN+rVV10", "program": "dft", "energy_above_hull_meV_per_atom": 16, "magnetic_order": "none"}, "run_times": {"this_property": ["The learned potential PET-OMat, first guess at the structure, which DFT may not use (6 atoms): 8 s on 4 vCPUs (Intel Xeon).", "The learned potential PET-OMat, screening and relaxations of candidate slabs, 5 runs (at most 128 atoms): from 33 s (1 face) to 3.1 min (14 faces) on 16 vCPUs, summing to 6.8 min.", "r²SCAN+rVV10 relaxation in a fixed cell (30 atoms, 8 k-points, cell with vacuum, 5 steps): 5 s on one H100 GPU.", "r²SCAN+rVV10 relaxation in a fixed cell (48 atoms, 8 k-points, cell with vacuum, 6 steps): 1.8 min on 16 vCPUs (AMD EPYC).", "r²SCAN+rVV10 single point, 20 runs: from 15 s (12 atoms, 96 k-points) to 3.9 min (48 atoms, 56 k-points, cell with vacuum) on 16 vCPUs (AMD EPYC), summing to 28 min.", "r²SCAN+rVV10 single point, 4 runs (6 atoms): from 26 s (168 k-points) to 33 s (210 k-points) on 4 vCPUs, summing to 2.0 min.", "r²SCAN+rVV10 single point with band energies (48 atoms, 15 k-points, bands at 17 k-points, cell with vacuum): 2.8 min on 16 vCPUs (AMD EPYC).", "r²SCAN+rVV10 single point with band energies, 2 runs (6 atoms, bands at 1 k-point): 10 s (72 k-points) and 15 s (135 k-points) on 4 vCPUs (AMD EPYC).", "HSE06 single point with band energies (6 atoms, 72 k-points, bands at 2 k-points): 18 s on 16 vCPUs (AMD EPYC).", "HSE06 single point (30 atoms, 6 k-points, cell with vacuum): 17 min on 16 vCPUs (AMD EPYC).", "Together these used 15 vCPU-hours and 5 s of an H100.", "These runs were for 7 cuts of its faces together."]}}